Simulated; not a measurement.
{"formula": "Rb3BiO3", "space_group": "P2_13", "property": "effective masses", "method": {"name": "r²SCAN without spin–orbit coupling or phonons, as the bare bands' conductivity masses, averaged over each edge's carriers at 300 K", "program": "The DFT code and BoltzTraP2 26.3.1", "known_error": "We have no test on bands as narrow as its holes', whose masses depend strongly on the functional, and whose real carriers often hop as small polarons, while in our tests the electrons' masses of 12 semiconductors were 8% off HSE06's."}, "notes": ["The distance to the next band is the least at one k-point, among the states within 0.1 eV of the edge.", "Spin–orbit coupling on its heavy atoms can change the masses markedly.", "Coordinates of k are in the reciprocal axes of the conventional cell."], "caution": "The crystal's structure or ground state is in some doubt; see the notes after the results.", "structure": {"cell": {"a": 8.784}, "sites": [["Rb", "4a", 0.0238, 0.0238, 0.0238], ["Rb", "4a", 0.2856, 0.2856, 0.2856], ["Rb", "4a", 0.7906, 0.7906, 0.7906], ["Bi", "4a", 0.5161, 0.5161, 0.5161], ["O", "12b", 0.0042, 0.214, 0.4405]], "relaxed_in": "r²SCAN", "starting_structure": "a calculated one from the Materials Project"}, "values": {"electron_mass_mₑ": 1.8, "electron_density_of_states_mass_mₑ": 4.5, "effective_density_of_conduction_states_at_300_K_per_cm3": 2.4e+20, "conduction_bottom_at": "near k = (0.46, 0.44, 0.46)", "distance_to_the_next_conduction_band_eV": 0.0, "hole_mass_mₑ": 17, "hole_density_of_states_mass_mₑ": 27, "effective_density_of_valence_states_at_300_K_per_cm3": 3.6e+21, "valence_top_at": "near k = (0.46, 0.44, 0.46)", "distance_to_the_next_valence_band_eV": 0.0}, "ground_state": {"method": "r²SCAN", "program": "dft", "energy_above_hull_meV_per_atom": 0, "magnetic_order": "none"}, "notes_on_the_results": {"notes": ["Two bands meet at the conduction bottom.", "The remaining notes are on the crystal's structure and ground state.", "Learned potentials relaxed some other structures of this formula and put them higher, and DFT didn't calculate them, so one may still be lower.", "Without spin–orbit coupling, a wide gap in r²SCAN of an oxide of Bi is typically within about 10% of the measured edge of absorption."]}, "run_times": {"this_property": ["r²SCAN single point with band energies, 5 runs (28 atoms, 3×3×3 k-mesh): from 13 s (bands at 11 k-points) to 2.5 min (bands at 320 k-points) on 16 vCPUs (AMD EPYC), summing to 6.9 min.", "r²SCAN single point with band energies, 2 runs (28 atoms, 3×3×3 k-mesh): 27 s (bands at 2 k-points) and 29 s (bands at 3 k-points) on 4 vCPUs (AMD EPYC).", "BoltzTraP2, band interpolation and Boltzmann transport (28 atoms, 17 bands, 229 irreducible k-points): 10 s on 4 vCPUs (Intel Xeon).", "Together these used 1.9 vCPU-hours."]}}